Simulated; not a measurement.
{"formula": "Na2PbI4", "space_group": "Cmmm", "property": "point defect", "of": {"defect": "interstitial I"}, "method": {"name": "DD-RSH-CAM supercell at one k-point, with the atoms held where r²SCAN+rVV10 left them after a search in PBEsol, and corrected for its size", "program": "VASP 6.6.1, with our DFT code for the band gap and the permittivities, and pydefect 0.10.1 for the correction"}, "notes": ["Charges from +1 to −1 were calculated, in a supercell of 56 atoms whose images lie 12.8 Å apart. There, at one mean-value k-point, away from Γ, VASP relaxed nine defect structures with PBEsol, and then, with r²SCAN+rVV10, the best at each charge that the defect held. A relaxation stops, often at its first step in the second functional, once it is predicted to gain under 4 meV more in the first or 8 meV in the second, and that gain is counted. One that runs out of steps may have up to 50 meV left. The size correction (after Kumagai and Oba) uses a static permittivity of 6.7 to 13.7 by axis.", "Each charge's spin was chosen at a k-point that splits degenerate levels, and in PBEsol unless another came close there, so a higher one may be the true one. Only its likeliest places were calculated, so a lower one may have been missed. Only the nearest neighbours are listed, so longer bonds may be left out.", "The remaining notes are on the crystal's structure and ground state.", "Without spin–orbit coupling, the gap in r²SCAN+rVV10 of a halide of Tl or Pb is typically about 10% too narrow.", "With spin–orbit coupling a gap in r²SCAN+rVV10 is usually too narrow, so it needn't be nearer the real one than the gap without."], "caution": "Some of these results are doubtful; see the notes after them.", "values": {"host_band_gap_eV": 4.4, "stable_charges": [1, 0, -1], "transition_levels": [{"charges": "+1/0", "above_valence_band_eV": 1.75, "below_conduction_band_eV": 2.64}, {"charges": "0/-1", "above_valence_band_eV": 2.85, "below_conduction_band_eV": 1.55}]}, "structure": {"cell": {"a": 8.981, "b": 12.824, "c": 4.543}, "sites": [["Na", "4e", 0.25, 0.25, 0], ["Pb", "2c", 0.5, 0, 0.5], ["I", "4g", 0.2434, 0, 0], ["I", "4j", 0, 0.2481, 0.5]], "relaxed_in": "r²SCAN+rVV10", "starting_structure": "a calculated one from the Alexandria database"}, "ground_state": {"method": "r²SCAN+rVV10", "program": "our DFT code", "energy_above_hull_meV_per_atom": 2, "magnetic_order": "none"}, "notes_on_the_results": {"notes": ["VASP then ran DD-RSH-CAM on three of the defect's structures and on the perfect cell, with the atoms held. Those are the states that were stable in r²SCAN or might become so, and the hybrid hasn't tested any other charge. The valence-band top is the perfect cell's highest level, moved by r²SCAN's step from its k-point to the true top, and the gap of 4.4 eV is DD-RSH-CAM's by our DFT code. These values leave out spin–orbit coupling, which narrows the ground state's gap by 0.64 eV. DD-RSH-CAM's share of exact exchange falls from 100% at short range to 24% at long range, which is the inverse of the crystal's electronic permittivity, and is half way between at 0.4 Å.", "As the Fermi level rises through the gap, the defect's charge goes from +1 to 0, then −1. (+1/0) lies 1.75 eV above the valence-band top and 2.64 eV below the conduction-band bottom. (0/−1) lies 2.85 eV above the valence-band top and 1.55 eV below the conduction-band bottom.", "Counting from the valence-band top, the study from r²SCAN+rVV10's energies, in HSE06's gap of 3.6 eV, has (+1/0) at 1.28 eV; (0/−1) at 2.19 eV. That puts (+1/0) 2.29 eV and (0/−1) 1.38 eV below HSE06's conduction-band bottom.", "At a charge of −1, it has 2 Na at 2.83 Å, 2 Pb at 3.10 Å and 2 I at 3.38 Å, and 2 I atoms have moved 0.9 to 1.0 Å away from it. At a charge of 0, with one unpaired electron and 83% of the atoms' spin on two I, it has 3 I at 3.09 to 3.77 Å, 1 Pb at 3.13 Å and 2 Na at 3.42 to 3.47 Å, and one I atom has moved 1.7 Å away from it. At a charge of +1, it has 2 I at 2.79 to 3.31 Å and 1 Pb at 3.33 Å, and one I atom has moved 1.5 Å away from it.", "Not every starting structure settled in the search for a distortion that traps a hole at a charge of −1, so a lower state at a charge of 0 may have been missed."], "on_the_method": {"known_error": "This sort of defect wasn't checked systematically, but donors' levels deeper than 0.1 eV were 0.4 eV from measured ones on average, and anion vacancies' 0.2 eV."}}, "run_times": {"this_property": ["Our DFT code, r²SCAN DFPT permittivity and Born charges with their ground state (7 atoms, 32 k-points, 150-point k-mesh for the density and further k-points of its own for the field's response): 72 s on 4 vCPUs (Intel Xeon).", "Our DFT code, RPA@r²SCAN dielectric matrix at one q-point with its ground state (7 atoms, 2 k-points, 1,091 empty bands, 150 eV screening cutoff): 26 s on 16 vCPUs (Intel Xeon).", "Our DFT code, DD-RSH-CAM single point (7 atoms, 36 k-points): 35 s on 16 vCPUs (Intel Xeon).", "Our DFT code, DD-RSH-CAM's screened stand-in single point with band energies (7 atoms, 36 k-points, bands at 5 k-points): 79 s on 16 vCPUs (Intel Xeon).", "Our DFT code, r²SCAN single point, 2 runs (7 atoms): 7 s (32 k-points) and 9 s (144 k-points) on 4 vCPUs (Intel Xeon).", "Our DFT code, r²SCAN single point with band energies, 3 runs (7 atoms): from 6 s (105 k-points, bands at 4 k-points) to 9 s (32 k-points, bands at 64 k-points) on 4 vCPUs, summing to 22 s.", "Our DFT code, HSE06 single point with band energies (7 atoms, 36 k-points, bands at 5 k-points): 66 s on 16 vCPUs (Intel Xeon).", "Our DFT code, r²SCAN DFPT Γ-point phonons, permittivity and Born charges with their ground state (7 atoms, 32 k-points, 150-point k-mesh for the density and further k-points of its own for the field's response): 26 s on 16 vCPUs (Intel Xeon).", "pydefect, finite-size charge corrections, 18 runs: 2 to 3 s each on 4 vCPUs, summing to 41 s.", "Its runs, timed or not, include those on the perfect crystal, and the semilocal search for the defect's structures."]}}